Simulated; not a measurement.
{"formula": "Sc6SeO12", "space_group": "R-3", "property": "large polarons", "method": {"name": "r²SCAN, by Fröhlich's model and Feynman's solution of it, from the band masses, the Born charges and the vibrations at Γ", "program": "dft", "known_error": "In our tests on six simple semiconductors and halides, the electrons' coupling lay within 20% of the value that follows from measurements in five (listed by Devreese, arXiv:cond-mat/0004497) and was half of it in CuCl (whose measured phonon we took from memory), and holes, edges of d or f bands and compounds of Pb, Bi or Po weren't tested."}, "notes": ["Spin–orbit coupling is left out. Where an edge is made of the levels of Se, other than s levels, it can change that carrier's mass severalfold, and the other values change with the mass.", "Masses are in electron masses, at the polar phonons' energy from each band edge, and α is the Fröhlich coupling. The model leaves out short-range forces, which can trap a carrier whatever its α.", "Here k is in the reciprocal vectors of the cell that is given.", "The remaining notes are on the crystal's structure and ground state.", "The gap in r²SCAN is typically 20 to 30% too narrow, by our tests."], "values": {"electron_frohlich_coupling": 3.11, "electron_polaron_binding_meV": 259, "electron_polaron_mass_m_e": 4.1, "hole_frohlich_coupling": null, "hole_polaron_binding_meV": null, "hole_polaron_mass_m_e": null, "mean_longitudinal_polar_phonon_meV": 80}, "structure": {"cell": {"a": 9.091, "c": 8.712}, "sites": [["Sc", "18f", 0.0406, 0.2545, 0.6417], ["Se", "3a", 0, 0, 0], ["O", "18f", 0.0283, 0.2225, 0.3993], ["O", "18f", 0.0399, 0.1841, 0.8875]], "relaxed_in": "r²SCAN", "starting_structure": "a calculated one from the Alexandria database"}, "ground_state": {"method": "r²SCAN", "program": "dft", "energy_above_hull_meV_per_atom": 2, "magnetic_order": "none"}, "notes_on_the_results": {"notes": ["ε∞ is 4.49 and ε₀ is 18.3, and 1/ε∞ − 1/ε₀, as a mean over directions, is 0.168. The longitudinal polar modes that screen most lie between 51 and 93 meV.", "Electrons, at Γ: the conductivity mass is 2.0, and α uses ⟨√m⟩² = 2.0. Summed over the polar modes, α is 3.11, and with a mean phonon of 80 meV the length √(ħ/2mω) is 4.9 Å. The polaron is bound by 259 meV, and its mass is 4.1. With the band's anisotropy, the coupling adds to the polaron's mass, to first order, as α = 3.48 would in a round band. By direction and band, the masses run from about 1.3 to 4.4 or more, so one mass stands for them only roughly. So heavy a carrier, with so short a length, may really be a small polaron, which this model doesn't describe.", "Holes, at a point near k = (0.21, 0.57, 0.18): the conductivity mass is 6.5, and α uses ⟨√m⟩² = 6.4. Summed over the polar modes, α is 5.62, and with a mean phonon of 80 meV the length √(ħ/2mω) is 2.7 Å. The polaron is bound by 496 meV, and its mass is 53. With the band's anisotropy, the coupling adds to the polaron's mass, to first order, as α = 7.39 would in a round band. By direction and band, the masses run from about 1.6 to 22 or more, so one mass stands for them only roughly. The polaron's binding and mass are unsure, since so strongly coupled a carrier may well trap itself and hop, which a large polaron's model doesn't describe. Many carriers would lie further from the edge than the band was followed, so the conductivity mass and the polaron's mass are rough. None of these numbers for the holes counts as a value, since in r²SCAN another valley, or a flat stretch of the band, lies within 0.05 eV of their edge, and the model leaves that out.", "Each band within 0.12 eV of an edge is calculated out to 0.4 Å⁻¹ from it, and interpolated smoothly between the calculated directions. The conductivity mass is from the carriers' mean squared speed in those bands, by Boltzmann's weights. Their kT is set to two fifths of the phonons' energy, so that a parabolic band's current would be carried at that energy.", "For the coupling and the range of masses, a band is taken as a parabola in each direction, which understates α and the polaron's mass where it flattens further out. Where it doesn't reach the phonons' energy, the parabola is fitted where it comes nearest to that, and is rough. In the coupling, a split-off band counts by its Boltzmann factor at 300 K, or is left out if it's over 0.04 eV away and flat in some direction. A polaron's mass is the conductivity mass times the factor that Feynman's whole solution gives for the ellipsoid that best fits its band."]}, "run_times": {"this_property": ["r²SCAN DFPT Γ-point phonons, permittivity and Born charges with their ground state (19 atoms, 54 k-points, further k-points of its own for the field's response): 91 s on 4 vCPUs (Intel Xeon 6975P-C).", "r²SCAN single point with band energies, 2 runs (19 atoms, 54 k-points): 6 s (bands at 77 k-points) and 24 s (bands at 393 k-points) on 16 vCPUs.", "r²SCAN single point with band energies, 3 runs (19 atoms, 54 k-points): from 7 s (bands at 1 k-point) to 10 s (bands at 15 k-points) on 4 vCPUs (Intel Xeon), summing to 25 s.", "Together these used 16 vCPU-minutes."]}}